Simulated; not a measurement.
{"formula": "LaPdCuGa", "space_group": "R3m", "property": "optical response and colour of a metal", "method": {"name": "r²SCAN", "program": "dft", "known_error": "In our tests on 21 metals, its reflectance near 633 nm missed the measured one by 4 percentage points in the median, but by 19 to 28 in copper, TiN and AuAl₂, and in an earlier test by 38 in VN."}, "notes": ["The spectrum is that of independent particles, without local fields or spin–orbit coupling. The free electrons' damping isn't calculated, but taken as 0.1 eV. The transitions between bands are smeared by 0.1 eV, and their lifetimes, which would smooth peaks and dips, are left out.", "A reflectance is a flat surface's at normal incidence, and the colour is that of its mirror reflection in daylight. They and ε are means over polarisations. The film is free-standing and has that mean ε, and the sunlight is AM1.5G. The sphere is far smaller than the wavelength, and a value for a range is a mean over photon energy.", "r²SCAN puts the filled d bands of Cu too high, so any transitions from them begin too low, in a true metal by some tenths of an eV. r²SCAN misplaces the f levels of La, so the transitions from or to them are unreliable.", "The lowest plasmon is taken as the first energy at which ε₁ rises through zero with an ε₂ under 2, or under 5 if that zero is sharp. The strongest peak of energy loss can lie far higher. Over 8 eV ε₁ often grazes zero, so the plasmon can be many eV wide, and another zero could have counted. Its energy hasn't been tested against measurement."], "values": {"unscreened_plasma_energy_of_free_electrons_eV": 4.89, "least_unscreened_plasma_energy_over_polarisations_eV": 2.77, "polarisation_of_plasmon_and_onset": "across c", "lowest_plasmon_eV": 12.33, "interband_onset_eV": null, "reflectance_percent": {"450 nm": 44, "550 nm": 47, "633 nm": 58, "650 nm": 60}, "permittivity_at_633_nm": {"ε1": -5.7, "ε2": 11}, "interband_ε2": {"0.5 eV": 93, "0.75 eV": 38, "1 eV": 19, "1.25 eV": 23, "1.5 eV": 21, "2 eV": 10, "3 eV": 9.6, "5 eV": 7.0}, "plasmonic_quality_−ε1/ε2_at_633_nm": 0.53, "colour_CIELAB": {"L*": 75, "a*": 8, "b*": 5, "C*": 9}, "sunlight_absorbed_by_an_opaque_piece_percent": 38, "daylight_through_a_10_nm_film_percent": 41, "width_of_hyperbolic_range_eV": 0.0, "absorption_of_a_small_sphere_in_water_um2_per_um3": {"400 to 700 nm": 24, "700 to 1350 nm": 5.2}, "mean_interband_ε2_from_800_to_2500_nm": 33}, "structure": {"cell": {"a": 4.343, "c": 14.891}, "sites": [["La", "3a", 0, 0, 0], ["Pd", "3a", 0, 0, 0.2019], ["Cu", "3a", 0, 0, 0.7997], ["Ga", "3a", 0, 0, 0.4911]], "relaxed_in": "r²SCAN", "starting_structure": "a calculated one from the Alexandria database"}, "ground_state": {"method": "r²SCAN", "program": "dft", "energy_above_hull_meV_per_atom": 75, "magnetic_order": "none"}, "notes_on_the_results": {"notes": ["The free electrons' plasma energy is 4.89 eV (5.7 across c and 2.8 along c). The plasmon is given for light polarised across c, where the crystal conducts best. That polarisation's ε₁ first rises through zero at 3.76 eV, but with an ε₂ of 7.0 that is too damped to count as a plasmon. The lowest zero that is sharp, or has little loss, is the plasmon at 12.33 eV.", "Up to 8 eV, the mean ε₂ of the transitions between bands has local peaks of 103 at 0.4 eV and 26 at 1.4 eV. For light polarised across c, the ε₂ of the transitions between bands is already over 1 at 0.3 eV, the lowest energy that is looked at, so no onset is given. A clear window, in which it stays under 1 just above the plasmon, is looked for only where the plasmon lies under 5 eV.", "At 633 nm, depending on the polarisation, it reflects 60% across c and 54% along c, a contrast of 7 points by the unrounded values.", "The absorption of a small sphere of it in water has no strong, clear peak between 0.5 and 5 eV, but rises to 69 μm² per μm³ by 5 eV. The sphere's plasmon needs ε₁ near −3.5 and a small ε₂.", "From 2.26 eV to 3.69 eV, ε₁ is negative for one polarisation and positive for another, and that is the widest of several such stretches. But to count as hyperbolic it has to be larger in size than ε₂ in both, and no such range is 0.05 eV wide. Within that stretch it comes nearest at 3.25 eV, where ε is −2.3 + 7.6i across c and 3.1 + 10i along c."]}, "run_times": {"this_property": ["r²SCAN single point with independent-particle optics (4 atoms, 700 k-points, 175-point k-mesh for the optics, 72 bands, k·p interpolation between the k-points): 48 s on 4 vCPUs (AMD EPYC)."]}}